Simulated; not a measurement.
{"formula": "Sr4PS2Cl", "space_group": "I4/mmm", "property": "spin–orbit splittings at the band edges", "method": {"name": "r²SCAN with spin–orbit coupling", "program": "dft", "known_error": "In our tests on 11 semiconductors with no atom heavier than tellurium, r²SCAN's split-off energies were typically 5% under the measured ones (in Carrier and Wei, arXiv:cond-mat/0403409), while its gaps are usually too narrow, and its spin splittings have had only one test against measurement (Sakano et al., arXiv:1205.3005)."}, "notes": ["The bands, and so the gap, were made self-consistent with spin–orbit coupling, with no atom moved.", "The crystal has an inversion, which with time reversal keeps every level twofold, so no band's spins are split.", "Coordinates of k are in the reciprocal axes of the conventional cell.", "The remaining notes are on the crystal's structure and ground state.", "The gap in r²SCAN+rVV10 is typically 20 to 30% too narrow, by our tests."], "structure": {"cell": {"a": 6.051, "c": 12.24}, "sites": [["Sr", "4c", 0, 0.5, 0], ["Sr", "4e", 0, 0, 0.2386], ["P", "2a", 0, 0, 0], ["S", "4d", 0, 0.5, 0.25], ["Cl", "2b", 0, 0, 0.5]], "relaxed_in": "r²SCAN+rVV10", "starting_structure": "a calculated one from the Alexandria database"}, "values": {"r²SCAN_gap_without_the_coupling_eV": 1.5, "r²SCAN_gap_with_the_coupling_eV": 1.5, "valence_top_at": "zone-boundary point k = (0, 0, 1)", "conduction_bottom_at": "Γ", "valence_spin_splitting_meV": 0, "valence_spin_splitting_coefficient_α_eV_Å": 0, "conduction_spin_splitting_meV": 0, "conduction_spin_splitting_coefficient_α_eV_Å": 0}, "ground_state": {"method": "r²SCAN+rVV10", "program": "dft", "energy_above_hull_meV_per_atom": 9, "magnetic_order": "none"}, "notes_on_the_results": {"notes": ["Without the coupling, neither edge is a threefold level that lies clear of the other bands, so no split-off energy is given."]}, "run_times": {"this_property": ["r²SCAN single point, 2 runs (8 atoms): 6 s (75 k-points) and 9 s (200 k-points) on 4 vCPUs (Intel Xeon).", "r²SCAN single point with band energies, 2 runs (8 atoms, 75 k-points): 9 s (bands at 19 k-points) and 17 s (bands at 49 k-points) on 4 vCPUs (Intel Xeon).", "r²SCAN+SOC single point with band energies (8 atoms, 75 k-points, with a search for the band edges over many further k-points): 8 s on 16 vCPUs (Intel Xeon).", "Together these used 4.9 vCPU-minutes."]}}